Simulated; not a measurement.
{"formula": "Ni2HfSb", "space_group": "P6_3/mmc", "property": "phonon spectrum", "method": {"name": "harmonic phonons by finite displacements in r²SCAN", "program": "The DFT code for the forces and phonopy 4.13 for the interpolation, with our own scripts for the force constants and sums", "known_error": "In our tests on crystals that r²SCAN makes metals without moments, the entropy at 298 K was typically 2% from the measured one and at worst 13% too low (13 crystals), the highest optical frequency at Γ, without any longitudinal shift, typically 4% and at worst 14% (14), and the zone's boundary wasn't tested."}, "notes": ["The force constants are from frozen waves at 8 distinct wavevectors, on a superlattice that is at least 16 Å across.", "The electrons are smeared by 0.15 eV, which weakens any anomaly that comes from the Fermi surface.", "The sums over the modes are given whether or not the crystal survives to each temperature, and leave out anharmonicity, thermal expansion and the electrons' part.", "The k-points can move a metal's low modes far: in our tests a denser mesh raised one by half in one metal, and made a large imaginary one real in another.", "An instability that the Fermi surface causes between the calculated wavevectors could be missed, as could a weak one to a uniform strain.", "The Debye temperature is that of a Debye spectrum with the same mean frequency, and can lie far from the usual one, which rests on the sound waves.", "The dispersion's lines are in the reciprocal axes of the conventional cell, and run from Γ up to the wave that doubles the primitive cell. A point with * is interpolated, which is least sure for the lowest branches, and can make a real mode imaginary.", "The values leave out spin–orbit coupling."], "caution": "The crystal's structure or ground state is in some doubt; see the notes after the results.", "structure": {"cell": {"a": 4.178, "c": 8.232}, "sites": [["Ni", "4f", "1/3", "2/3", 0.5966], ["Hf", "2c", "1/3", "2/3", 0.25], ["Sb", "2a", 0, 0, 0]], "relaxed_in": "r²SCAN", "starting_structure": "a calculated one from the Materials Project"}, "values": {"has_imaginary_modes": false, "highest_frequency_cm-1": 245, "optical_frequencies_at_gamma_cm-1": [97, 97, 98, 98, 114, 121, 129, 139, 139, 139, 159, 167, 167, 180, 180, 209, 212, 230, 230, 236, 236], "frequencies_at_zone_boundary_cm-1": {"A": [53, 53, 53, 53, 82, 82, 127, 127, 127, 127, 136, 136, 139, 139, 175, 175, 175, 175, 211, 211, 233, 233, 233, 233], "M": [61, 83, 84, 88, 92, 97, 97, 99, 107, 108, 119, 147, 158, 172, 179, 180, 183, 188, 204, 206, 224, 233, 236, 240], "L": [78, 78, 84, 84, 95, 95, 103, 103, 111, 111, 122, 122, 171, 171, 176, 176, 185, 185, 204, 204, 229, 229, 238, 238]}, "dispersion_cm-1": {"(ζ, 0, 0)": {"ζ = 0": [0, 0, 0, 97, 97, 98, 98, 114, 121, 129, 139, 139, 139, 159, 167, 167, 180, 180, 209, 212, 230, 230, 236, 236], "ζ = 1/8*": [26, 30, 55, 89, 94, 96, 97, 115, 126, 129, 133, 136, 144, 158, 168, 174, 180, 184, 207, 211, 229, 230, 234, 237], "ζ = 1/4": [51, 56, 80, 93, 94, 97, 99, 109, 120, 125, 127, 133, 153, 158, 169, 180, 184, 192, 199, 208, 226, 232, 234, 238], "ζ = 3/8*": [71, 72, 83, 85, 90, 97, 100, 105, 114, 117, 119, 149, 150, 170, 171, 180, 186, 188, 201, 207, 224, 234, 235, 239], "ζ = 1/2": [61, 83, 84, 88, 92, 97, 97, 99, 107, 108, 119, 147, 158, 172, 179, 180, 183, 188, 204, 206, 224, 233, 236, 240]}, "(ζ, ζ, 0)": {"ζ = 0": [0, 0, 0, 97, 97, 98, 98, 114, 121, 129, 139, 139, 139, 159, 167, 167, 180, 180, 209, 212, 230, 230, 236, 236], "ζ = 1/6*": [60, 63, 83, 91, 92, 96, 104, 106, 119, 124, 127, 134, 153, 154, 176, 184, 184, 192, 195, 205, 225, 231, 233, 243], "ζ = 1/4": [74, 76, 77, 83, 88, 98, 103, 107, 111, 115, 131, 142, 150, 156, 179, 179, 191, 195, 197, 199, 225, 232, 233, 245], "ζ = 1/3*": [72, 73, 73, 89, 93, 93, 97, 101, 114, 114, 138, 138, 153, 153, 177, 178, 194, 196, 196, 199, 228, 228, 241, 241], "ζ = 1/2": [61, 83, 84, 88, 92, 97, 97, 99, 107, 108, 119, 147, 158, 172, 179, 180, 183, 188, 204, 206, 224, 233, 236, 240]}, "(0, 0, ζ)": {"ζ = 0": [0, 0, 0, 97, 97, 98, 98, 114, 121, 129, 139, 139, 139, 159, 167, 167, 180, 180, 209, 212, 230, 230, 236, 236], "ζ = 1/8*": [14, 14, 23, 87, 87, 106, 106, 114, 120, 130, 138, 138, 139, 158, 168, 168, 180, 180, 209, 212, 230, 230, 236, 236], "ζ = 1/4*": [27, 27, 44, 77, 77, 108, 114, 114, 122, 132, 136, 136, 140, 153, 170, 170, 179, 179, 210, 212, 231, 231, 235, 235], "ζ = 3/8*": [40, 40, 64, 65, 65, 97, 121, 121, 129, 132, 132, 135, 140, 146, 172, 172, 177, 177, 210, 211, 232, 232, 234, 234], "ζ = 1/2": [53, 53, 53, 53, 82, 82, 127, 127, 127, 127, 136, 136, 139, 139, 175, 175, 175, 175, 211, 211, 233, 233, 233, 233]}}, "density_of_states": {"bin_width_cm-1": 20, "percent_of_modes": [0, 0, 2, 8, 14, 15, 10, 7, 8, 14, 5, 15, 2]}, "mean_frequency_cm-1": 149, "mean_frequency_by_element_cm-1": {"Ni": 168, "Hf": 109, "Sb": 150}, "debye_temperature_of_the_mean_frequency_K": 286, "widest_gap_cm-1": 12, "branch_groups": [{"branches": 20, "range_cm-1": [0, 212], "kinetic_energy_percent": {"Ni": 50, "Hf": 30, "Sb": 21}}, {"branches": 4, "range_cm-1": [224, 245], "kinetic_energy_percent": {"Ni": 51, "Sb": 47}}], "zero_point_energy_meV_per_atom": 27.7, "vibrational_free_energy_meV_per_atom": {"50 K": 27, "100 K": 23, "200 K": 2, "298 K": -30, "600 K": -171, "1000 K": -418}, "vibrational_entropy_J_per_K_mol_atoms": {"50 K": 3.7, "100 K": 12.5, "200 K": 26.5, "298 K": 35.8, "600 K": 52.8, "1000 K": 65.4}, "isochoric_heat_capacity_J_per_K_mol_atoms": {"50 K": 8.2, "100 K": 17.1, "200 K": 22.5, "298 K": 23.8, "600 K": 24.6, "1000 K": 24.8}, "isochoric_specific_heat_at_298_K_J_per_g_K": 0.228, "mean_on_site_force_constant_N_per_m": {"Ni": 107, "Hf": 135, "Sb": 190}, "rms_displacement_along_one_axis_at_298_K_Å": {"Ni": 0.085, "Hf": 0.069, "Sb": 0.072}, "rms_displacement_along_one_axis_at_0_K_Å": {"Ni": 0.044, "Hf": 0.031, "Sb": 0.034}, "rms_displacement_by_axis_at_298_K_Å": {"Ni": {"c": 0.092, "perpendicular to c": 0.082}, "Hf": {"c": 0.064, "perpendicular to c": 0.071}, "Sb": {"c": 0.079, "perpendicular to c": 0.068}}}, "ground_state": {"method": "r²SCAN", "program": "dft", "energy_above_hull_meV_per_atom": 50, "magnetic_order": "none"}, "notes_on_the_results": {"notes": ["The zone's boundary is listed only where a wave doubles the cell. The softest mode there has 43% of its kinetic energy on Hf, 29% on Ni and 29% on Sb, and moves the atoms mostly perpendicular to c.", "The remaining notes are on the crystal's structure and ground state.", "Learned potentials relaxed some other structures of this formula and put them higher, and DFT didn't calculate them, so one may still be lower."]}, "run_times": {"this_property": ["r²SCAN single point (8 atoms, 864 k-points): 24 s on 4 vCPUs (Intel Xeon).", "r²SCAN single point, 32 runs: from 41 s (8 atoms, 864 k-points) to 13 min (32 atoms, 216 k-points) on 16 vCPUs (Intel Xeon), summing to 2.3 h.", "phonopy, phonon spectrum and thermal properties from given force constants (8 atoms): 2 s on 4 vCPUs (Intel Xeon).", "phonopy, phonon density of states from given force constants (8 atoms): 2 s on 4 vCPUs (Intel Xeon).", "phonopy, phonon dispersion from given force constants (8 atoms): 2 s on 4 vCPUs (Intel Xeon).", "Together these used 36 vCPU-hours."]}}